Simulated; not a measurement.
{"series": "A molecule parts over two of the surface's atoms (the proton's relay: none; the surface: bare β-Si₃N₄(0001); the atoms to which its halves are drawn: Si and N)", "what_changes": "the etchant", "about": "These values are gathered from the members' own records, and the series may have further members that aren't given here. A pair of members is compared in the methods that have both. The methods disagree on it if two put it in opposite orders, each by more than any stated margin, and it's otherwise too close to tell if one is within that margin. Signs are counted likewise. A percentage is null where the mean size is within the margin. Agreement between methods doesn't show that they're right.", "quantities": [{"quantity": "the reaction energy, in eV", "methods_and_checks": ["Plane-wave PAW DFT on slabs in the DFT code, with no zero-point terms. A learned potential proposed the structures, r²SCAN+rVV10 converged them, and any other method is a single point on those. This sort of step hasn't been checked against measurements. Where 17 saddles from the same search were set against experiments, mostly for small molecules on silicon and metals, r²SCAN+rVV10's energy from the gas was off by 0.38 eV on average (70% of their mean size), and too low in 16. RPBE has no dispersion term, so can put a state that dispersion binds, as it does a large adsorbed molecule, far too high. The methods' agreement is therefore also counted without it."], "members": [{"member": "HBr", "note": "Its own record lists a doubt. Its path ends as Br (on 1 Si) + H (on 1 N).", "r²SCAN+rVV10": -3.55, "HSE06-D3(BJ)": -3.68, "rev-vdW-DF2": -3.28, "RPBE": -2.79, "ωB97M-V": -3.57}, {"member": "HF", "note": "Its own record lists a doubt. Its path ends as F (on 1 Si) + H (on 1 N). It's to the lowest product found, which is at another bond or site than the path. The path's own is -3.80 eV in r²SCAN+rVV10.", "r²SCAN+rVV10": -4.25, "HSE06-D3(BJ)": -4.16, "rev-vdW-DF2": -3.9, "RPBE": -3.51, "ωB97M-V": -4.21}], "agreement": {"margin": 0.03, "all methods but RPBE": {"on_each_member's_sign": {"agree": 2, "disagree": 0}, "on_each_pair's_order": {"agree": 1, "disagree": 0}}, "all methods": {"on_each_member's_sign": {"agree": 2, "disagree": 0}, "on_each_pair's_order": {"agree": 1, "disagree": 0}}, "HSE06-D3(BJ) against r²SCAN+rVV10": {"on_each_member's_sign": {"agree": 2, "disagree": 0}, "on_each_pair's_order": {"agree": 1, "disagree": 0}, "mean_difference": -0.02, "mean_absolute_difference_as_percent_of_the_mean_size": 2.8, "mean_absolute_difference_in_changes_between_members_as_percent_of_their_mean_size": 31.4}, "rev-vdW-DF2 against r²SCAN+rVV10": {"on_each_member's_sign": {"agree": 2, "disagree": 0}, "on_each_pair's_order": {"agree": 1, "disagree": 0}, "mean_difference": 0.31, "mean_absolute_difference_as_percent_of_the_mean_size": 7.9, "mean_absolute_difference_in_changes_between_members_as_percent_of_their_mean_size": 11.4}, "ωB97M-V against r²SCAN+rVV10": {"on_each_member's_sign": {"agree": 2, "disagree": 0}, "on_each_pair's_order": {"agree": 1, "disagree": 0}, "mean_difference": 0.01, "mean_absolute_difference_as_percent_of_the_mean_size": 0.8, "mean_absolute_difference_in_changes_between_members_as_percent_of_their_mean_size": 8.6}, "RPBE against r²SCAN+rVV10": {"on_each_member's_sign": {"agree": 2, "disagree": 0}, "on_each_pair's_order": {"agree": 1, "disagree": 0}, "mean_difference": 0.75, "mean_absolute_difference_as_percent_of_the_mean_size": 19.2, "mean_absolute_difference_in_changes_between_members_as_percent_of_their_mean_size": 2.9}}}]}